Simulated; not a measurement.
{"formula": "CaThH4", "space_group": "P4/mmm", "property": "Bader charges", "method": {"name": "r²SCAN, with Bader's analysis of the density", "program": "our DFT code", "known_error": "In our tests on over 100 crystals, our DFT code's and VASP's mean charges of an element differed by 0.01 e in the median, and by about 0.3 e at most, in perchlorates, where our DFT code's match a calculation with all the electrons."}, "notes": ["A Bader charge is not an oxidation state: in a salt it's usually smaller, and in an alloy it also counts how the atoms share the space.", "Our own script averages the atoms' charges, and gives any maximum of the density on a bond between two like atoms of a non-metal or metalloid to those atoms.", "Electrons between the atoms, as in an electride, count as an atom's unless the density has a maximum there.", "The values leave out spin–orbit coupling."], "structure": {"cell": {"a": 3.813, "c": 5.483}, "sites": [["Ca", "1a", 0, 0, 0], ["Th", "1d", 0.5, 0.5, 0.5], ["H", "4i", 0, 0.5, 0.2513]], "relaxed_in": "r²SCAN", "starting_structure": "a calculated one from the Alexandria database"}, "values": {"mean_charges_e": {"Ca": 1.43, "Th": 1.74, "H": -0.79}, "mean_basin_volumes_Å3": {"Ca": 13.6, "Th": 26.2, "H": 10.0}}, "ground_state": {"method": "r²SCAN", "program": "our DFT code", "energy_above_hull_meV_per_atom": 0, "magnetic_order": "none"}, "run_times": {"this_property": ["Our DFT code, r²SCAN single point with Bader charges (6 atoms, 1,134 k-points): 8 s on 4 vCPUs (Intel Xeon)."]}}